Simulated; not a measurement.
{"title": "La dissolved in Ni₃Si", "series": ["Guests in Ni₃Si, on the Ni site", "Guests in Ni₃Si, on the Si site", "La in silicides, on a metal's site", "La in silicides, on a non-metal's site"], "method": "Plane-wave PAW DFT in our DFT code, in a neutral periodic cell of the ideal crystal, of fixed size, at 0 K, with no zero-point energy or spin–orbit coupling. The learned potential PET-MAD-S 1.6 proposed starting structures, and gives none of the values. r²SCAN relaxed them with quicker settings: a 2×2×2 k-mesh, a smearing of 0.2 eV, coarser grids, larger cores for a host's late metals, and plane waves that fade out around 390 eV. r²SCAN's energies are single points at those structures, on a 7×7×7 mesh (interpolated from a coarser one) with that cutoff at 510 eV and a search for lower electronic and magnetic states, and are extrapolated from a smearing of 0.1 eV to none. PBEsol, RPBE and optB86b-vdW gave single points on the coarse mesh, with spin only where r²SCAN has moments and with those structures stretched to each one's own lattice, and take r²SCAN's correction for the mesh.", "definitions": "A solution energy is that of putting one guest atom in the crystal, and is positive where that costs energy. The guest comes from double hexagonal close-packed La. A removed host atom goes to a reservoir at either of two limits. Each is where the host meets that pure element (face-centred cubic Ni; diamond-cubic Si) or, if that comes first, where the other element's vacancies cost nothing. Each method has its own limits, which are named as in r²SCAN. These are outer bounds, which ignore antisites, the host's other compounds and any that the guest would form. A relaxation volume is by how much the defect would swell a free crystal, from the cell's pressure. The strain energy is roughly what that swelling would take off the solution energy, and hasn't been taken off. A route's highest saddle includes the making of any vacancy, and so is its activation energy in equilibrium, along its easiest direction. Routes and sites that aren't listed aren't compared, and may be lower.", "known_errors": "These solution energies haven't been checked against measurements. In compounds, activation energies were on average 51% off the measured ones, and 9 of 10 were too high. That misses our mark for the values. In tests, a final mesh 1.6 times as dense moved 9 solution energies by 0.03 eV on average (0.9% of their size, and 0.06 eV at most). Cells of twice the size moved 15 solution energies by 0.05 eV on average (1.4% of their size, and 0.19 eV at most). VASP in our DFT code's place moved 9 solution energies by 0.01 eV on average (0.3% of their size, and 0.03 eV at most).", "doubts": ["Some of these results are doubtful; see the notes after them."], "host": {"name": "Ni₃Si", "structure": "Cu₃Au type", "space_group": "Pm-3m (221)", "r²SCAN lattice constants, Å": [3.464, 3.464, 3.464], "r²SCAN bulk modulus, GPa": 240, "supercell": "108 sites, at least 10.39 Å from their images", "formation energy, eV per atom": {"r²SCAN": -0.43, "PBEsol": -0.53, "RPBE": -0.43, "optB86b-vdW": -0.45}, "r²SCAN mean Bader charges, e": {"Ni": -0.16, "Si": 0.47}, "r²SCAN chemical potentials, in eV from the pure elements'": {"Ni-rich": {"Ni": 0.0, "Si": -1.74}, "Si-rich": {"Ni": -0.58, "Si": 0.0}}}, "sites": {"on the Ni site": {"solution energy, eV": {"against pure Ni": {"r²SCAN": 4.46, "PBEsol": 4.1, "RPBE": 3.63, "optB86b-vdW": 3.68}, "Ni-rich": {"r²SCAN": 4.46, "PBEsol": 4.1, "RPBE": 3.63, "optB86b-vdW": 3.68}, "Si-rich": {"r²SCAN": 3.88, "PBEsol": 3.39, "RPBE": 3.06, "optB86b-vdW": 3.08}}, "agreement": "r²SCAN, PBEsol, RPBE and optB86b-vdW put its value against pure Ni from 3.63 to 4.46 eV, a spread of 19% of r²SCAN's value.", "in r²SCAN": {"guest's nearest atoms' distances, Å": {"Ni": [2.59, 2.59, 2.59, 2.59, 2.59, 2.6, 2.6, 2.6, 3.35, 3.35, 3.35, 3.35], "Si": [2.81, 2.81, 2.81, 2.81]}, "guest's Bader charge, e": 0.89, "guest's Bader volume, Å³": 16.1, "guest's moment, μB": 0.0, "relaxation volume, Å³": 22.8, "those distances in the perfect crystal, Å": {"Si": [2.45, 2.45, 2.45, 2.45], "Ni": [2.45, 2.45, 2.45, 2.45, 2.45, 2.45, 2.45, 2.45]}, "guest's distance from the site, Å": 0.0, "largest move of a host atom, Å": 0.36, "strain energy of the fixed cell, eV": 0.35, "atoms around the guest (x y z from it, Å)": "Ni 0.00 1.80 1.87; Ni 0.00 -1.80 1.87; Ni 1.80 0.00 1.87; Ni 0.00 1.80 -1.87; Ni -1.80 0.00 1.87; Ni 0.00 -1.80 -1.87; Ni 1.80 0.00 -1.87; Ni -1.80 0.00 -1.87; Si 1.99 1.99 0.00; Si -1.99 1.99 0.00; Si 1.99 -1.99 0.00; Si -1.99 -1.99 0.00; Ni 3.35 0.00 0.00; Ni 0.00 -3.35 0.00; Ni 0.00 3.35 0.00; Ni -3.35 0.00 0.00"}}, "on the Si site": {"solution energy, eV": {"against pure Si": {"r²SCAN": 3.46, "PBEsol": 3.41, "RPBE": 2.99, "optB86b-vdW": 2.91}, "Ni-rich": {"r²SCAN": 1.72, "PBEsol": 1.29, "RPBE": 1.29, "optB86b-vdW": 1.1}, "Si-rich": {"r²SCAN": 3.46, "PBEsol": 3.41, "RPBE": 2.99, "optB86b-vdW": 2.91}}, "agreement": "r²SCAN, PBEsol, RPBE and optB86b-vdW put its value against pure Si from 2.91 to 3.46 eV, a spread of 16% of r²SCAN's value.", "in r²SCAN": {"guest's nearest atoms' distances, Å": {"Ni": [2.62, 2.62, 2.62, 2.62, 2.62, 2.62, 2.62, 2.62, 2.62, 2.62, 2.62, 2.62]}, "guest's Bader charge, e": 0.96, "guest's Bader volume, Å³": 15.7, "guest's moment, μB": 0.0, "relaxation volume, Å³": 16.8, "those distances in the perfect crystal, Å": {"Ni": [2.45, 2.45, 2.45, 2.45, 2.45, 2.45, 2.45, 2.45, 2.45, 2.45, 2.45, 2.45]}, "guest's distance from the site, Å": 0.0, "largest move of a host atom, Å": 0.17, "strain energy of the fixed cell, eV": 0.19, "atoms around the guest (x y z from it, Å)": "Ni -1.85 1.85 0.00; Ni -1.85 0.00 -1.85; Ni -1.85 -1.85 0.00; Ni -1.85 0.00 1.85; Ni 0.00 1.85 1.85; Ni 0.00 1.85 -1.85; Ni 1.85 1.85 0.00; Ni 0.00 -1.85 -1.85; Ni 0.00 -1.85 1.85; Ni 1.85 -1.85 0.00; Ni 1.85 0.00 -1.85; Ni 1.85 0.00 1.85; Si -3.45 0.00 0.00; Si 0.00 0.00 3.45; Si 0.00 -3.45 0.00; Si 0.00 0.00 -3.45; Si 0.00 3.45 0.00; Si 3.45 0.00 0.00"}}}, "compared": {"Ni-rich": {"lowest of these sites": {"r²SCAN": "Si site", "PBEsol": "Si site", "RPBE": "Si site", "optB86b-vdW": "Si site"}, "each route's highest saddle over the guest on its lowest site, eV": {"by Ni vacancies": {"r²SCAN": 4.38, "PBEsol": 4.74, "RPBE": 4.06, "optB86b-vdW": 4.38}}}, "Si-rich": {"lowest of these sites": {"r²SCAN": "Si site", "PBEsol": "Ni site", "RPBE": "Si site", "optB86b-vdW": "Si site"}, "each route's highest saddle over the guest on its lowest site, or in a pair with a vacancy where that lies lower, eV": {"by Ni vacancies": {"r²SCAN": 2.64, "PBEsol": 2.57, "RPBE": 2.36, "optB86b-vdW": 2.41}}, "such a pair's depth under the lowest site, with its vacancy paid for and with no clusters, eV": {"on Ni sites": {"r²SCAN": 1.15, "PBEsol": 1.34, "RPBE": 1.14, "optB86b-vdW": 1.04}}}}, "notes_on_the_results": {"doubts": ["The route by Ni vacancies has doubts, which its own record lists."]}, "run_times": ["r²SCAN relaxation of the perfect supercell, in our DFT code (108 atoms): 38 s on 16 vCPUs (AMD EPYC).", "r²SCAN single points at the full cutoff, on the fine mesh with a search for lower electronic states, and on the coarse mesh, in our DFT code, 3 runs (108 atoms): 48 to 80 s each on one H100.", "single points in PBEsol, RPBE, optB86b-vdW, in our DFT code, 3 runs (108 atoms): 10 to 28 s each on one H100.", "relaxations of a reference crystal or molecule in each functional, in our DFT code, 8 runs (1 to 8 atoms): 6 to 32 s each on 8 vCPUs (AMD EPYC).", "a search for single sites' forms with the learned potential PET-MAD-S 1.6, which only proposes structures, 2 runs (108 atoms): 65 to 80 s each on 4 vCPUs (AMD EPYC).", "r²SCAN relaxations of one site, in our DFT code, 2 runs (108 atoms): 43 to 68 s each on 8 vCPUs (AMD EPYC 9755, Intel Xeon 6975P-C)."]}